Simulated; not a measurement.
{"formula": "Bi1.75Fe0.25S3", "space_group": "P1", "property": "random alloy", "of": {"alloy": "(Bi1-xFex)2S3", "x": 0.125}, "method": {"name": "r²SCAN+rVV10 on a special quasirandom cell of 60 atoms, at 0 K and without the entropy of mixing; the gap is HSE06's without spin–orbit coupling, from that cell's highest filled level to its lowest empty one", "program": "The DFT code, and icet 4.0 for the arrangement", "known_error": "In our tests on 44 magnetic insulators of 3d metals, HSE06 missed the measured gap, mostly an edge of absorption, by 0.7 eV on average, and was usually too wide."}, "notes": ["The gap is that of one small arrangement, whose outermost levels may lie on a few atoms, so it can differ in a larger cell.", "Without a U, r²SCAN's gap in a compound with moments on an open d shell can be several times too narrow, or missing.", "HSE06 can hold up the moments of an open d shell, and open a false gap in a compound that is really a metal, or make a real gap far too wide.", "r²SCAN+rVV10 can choose the wrong magnetic order for an end member, or give one to a crystal that really has none.", "Spin–orbit coupling is left out, which may narrow the gap.", "The cell holds only 3 Fe atoms, so it is a rough stand-in for a random alloy.", "Fe could take 8 kinds of site, and which it prefers wasn't sought."], "caution": "Some of these results are doubtful; see the notes after them.", "structure": {"cell": {"a": 3.957, "b": 10.165, "c": 12.834, "alpha": 90, "beta": 90, "gamma": 90}, "sites": [[{"Bi": 0.875, "Fe": 0.125}, "1a", 0, 0, 0], [{"Bi": 0.875, "Fe": 0.125}, "1a", 0, 0.1436, 0.3943], [{"Bi": 0.875, "Fe": 0.125}, "1a", 0, 0.4539, 0.5], [{"Bi": 0.875, "Fe": 0.125}, "1a", 0.125, 0.8103, 0.3162], [{"Bi": 0.875, "Fe": 0.125}, "1a", 0.375, 0.3103, 0.8943], [{"Bi": 0.875, "Fe": 0.125}, "1a", 0.5, 0.5, 0.2104], [{"Bi": 0.875, "Fe": 0.125}, "1a", 0.5, 0.9539, 0.7104], [{"Bi": 0.875, "Fe": 0.125}, "1a", 0.875, 0.6436, 0.8162], ["S", "1a", 0, 0.1247, 0.8178], ["S", "1a", 0, 0.3292, 0.3178], ["S", "1a", 0, 0.4494, 0.9764], ["S", "1a", 0, 0.6572, 0.1477], ["S", "1a", 0, 0.7967, 0.6477], ["S", "1a", 0.125, 0.5045, 0.734], ["S", "1a", 0.375, 0.0045, 0.4764], ["S", "1a", 0.5, 0.1572, 0.0627], ["S", "1a", 0.5, 0.2967, 0.5627], ["S", "1a", 0.5, 0.6247, 0.3927], ["S", "1a", 0.5, 0.8292, 0.8927], ["S", "1a", 0.875, 0.9494, 0.234]], "relaxed_in": "r²SCAN+rVV10", "starting_structure": "one between the relaxed Bi2S3 and Fe2S3, both begun in the structure of Bi2S3, which is a measured one from the Crystallography Open Database"}, "values": {"band_gap_eV": 1.62, "mixing_energy_meV_per_atom": 40.9, "interaction_parameter_eV_per_shared_site": 0.935, "formation_energy_eV_per_atom": -0.411, "net_spin_moment_μB_per_atom": null, "mean_sizes_of_spin_moments_in_atomic_spheres_μB": {"Fe": 3.72, "S": 0.06}, "density_g_per_cm3": 6.12, "volume_Å3_per_atom": 25.81, "volume_above_vegards_law_percent": 5.4}, "ground_state": {"method": "r²SCAN+rVV10", "program": "dft", "energy_above_hull_meV_per_atom": 56}, "notes_on_the_results": {"notes": ["Those differ slightly, which adds to the error of any difference between the runs, and can by itself fail a check.", "The cell didn't keep the structure that is given, since its atoms moved up to 1.2 Å from their sites, so its values are those of a distorted form.", "Fe2S3 keeps this space group, but differs much from Bi2S3 in its atoms' places or its cell's shape, and the mixing energy and Vegard's law are taken from that form.", "Among measured and predicted phases the hull is of Bi2S3 (Pnma), Fe3S4 (Fd-3m) and FeS2 (Pnnm), and lies 15 meV per atom below those end members.", "The cell's spins were started in the antiferromagnetic order that was found for Fe2S3. No other start was tried, so a lower state may exist, and a real alloy's spins may be disordered. The mixing energy is taken from each end member's own lowest state, which for Bi2S3 has no moments.", "The cell's net moment of 0.25 μB per atom doesn't count as a value, since it depends on how this one arrangement shares the atoms between the two directions of spin.", "The structure is the supercell's average, in Bi2S3's symmetry, and the atoms lie up to 1.20 Å from its sites. A learned potential took the relaxation's first steps, and DFT finished it.", "The formation energy is relative to rhombohedral Bi, ferromagnetic bcc Fe and orthorhombic S₈.", "The FeS₂ on the hull lies 7 meV per atom below its usual form, which is in space group Pa-3 (COD 7700358)."]}, "run_times": {"this_property": ["r²SCAN+rVV10 single point, 2 runs (20 atoms): 8 s (12 k-points) and 31 s (20 k-points, spin-polarised) on 4 vCPUs.", "r²SCAN+rVV10 relaxation (20 atoms, 20 k-points, 7 steps): 17 s on 4 vCPUs (AMD EPYC 9R45).", "r²SCAN+rVV10 relaxation (20 atoms, 90 k-points, 2 steps): 17 s on 16 vCPUs (AMD EPYC).", "r²SCAN+rVV10 single point with band energies, 3 runs (20 atoms, 20 k-points): from 5 s (bands at 22 k-points) to 8 s (bands at 59 k-points) on 16 vCPUs (AMD EPYC), summing to 20 s.", "r²SCAN+rVV10 single point with band energies, 2 runs (20 atoms, 20 k-points, bands at 10 k-points): 9 to 11 s each on 4 vCPUs (AMD EPYC).", "r²SCAN+rVV10+SOC single point with band energies, 2 runs (20 atoms, 12 k-points): 13 s (bands at 16 k-points) and 18 s (with a search for the band edges over many further k-points) on 16 vCPUs (AMD EPYC).", "The learned potential PET-OMat, first guess at the structure, which DFT may not use (20 atoms): 25 s on 4 vCPUs (AMD EPYC).", "r²SCAN+rVV10 single point, 4 runs (20 atoms, 24 k-points, spin-polarised): 24 to 39 s each on 4 vCPUs (AMD EPYC), summing to 1.9 min.", "r²SCAN+rVV10 single point, 144 runs: from 6 s (20 atoms, 96 k-points, light settings) to 2.4 min (60 atoms, 24 k-points, spin-polarised) on 16 vCPUs (AMD EPYC), summing to 62 min.", "r²SCAN+rVV10 relaxation, 56 runs: from 19 s (20 atoms, 48 k-points, spin-polarised, 4 steps) to 6.9 min (40 atoms, 72 k-points, spin-polarised, 28 steps) on 16 vCPUs (AMD EPYC), summing to 91 min.", "r²SCAN+rVV10 single point, 7 runs (20 atoms, spin-polarised, light settings): from 30 s (84 k-points) to 7.7 min (96 k-points) on 16 vCPUs (AMD EPYC), summing to 35 min.", "r²SCAN+rVV10 single point with band energies, 5 runs (spin-polarised): from 25 s (20 atoms, 96 k-points, bands at 14 k-points) to 9.6 min (60 atoms, 24 k-points, bands at 95 k-points) on 16 vCPUs (AMD EPYC), summing to 19 min.", "The learned potential PET-OMat, relaxations of the shaken end members, with the choice of their supercell (60 atoms): 2.3 min on 4 vCPUs (AMD EPYC).", "icet and the learned potential PET-OMat, search for a special quasirandom structure, and its relaxation to start DFT from (60 atoms): 2.0 min on 4 vCPUs (AMD EPYC).", "r²SCAN+rVV10 relaxation, unconverged (60 atoms, 18 k-points, spin-polarised, 6 steps): 5.2 min on 16 vCPUs (AMD EPYC).", "HSE06 single point with band energies (60 atoms, 4 k-points, bands at 3 k-points, spin-polarised): 3.4 min on 32 vCPUs (AMD EPYC).", "Together these used 59 vCPU-hours.", "Of these, the runs added for a random alloy's supercell (methods run: r²SCAN+rVV10, a learned potential, HSE06) used 59 vCPU-hours.", "A calculation may also rest on runs that weren't added for it.", "Its runs, timed or not, include those on its pure end members."]}}